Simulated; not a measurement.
{"formula": "C14H14Cl2N2O4Pt", "space_group": "C2/c", "property": "Bader charges", "method": {"name": "r²SCAN+rVV10, with Bader's analysis of the density", "program": "our DFT code", "known_error": "In our tests on over 100 crystals, our DFT code's and VASP's mean charges of an element differed by 0.01 e in the median, and by about 0.3 e at most, in perchlorates, where our DFT code's match a calculation with all the electrons."}, "notes": ["Sites are numbered by element in the order of the structure's list, and are given only where an element's atoms differ by 0.05 e or more.", "A Bader charge is not an oxidation state: in a salt it's usually smaller, and in an alloy it also counts how the atoms share the space.", "Our own script averages the atoms' charges, and gives any maximum of the density on a bond between two like atoms of a non-metal or metalloid to those atoms.", "The values leave out spin–orbit coupling.", "The remaining notes are on the crystal's structure and ground state.", "In a crystal of molecules, the gap in r²SCAN+rVV10 was typically 35 to 45% narrower than by G₀W₀ in our tests.", "With spin–orbit coupling a gap in r²SCAN+rVV10 is usually too narrow, so it needn't be nearer the real one than the gap without."], "caution": "The crystal's structure or ground state is in some doubt; see the notes after the results.", "structure": {"cell": {"a": 13.097, "b": 8.126, "c": 14.761, "beta": 96.29}, "sites": [["N", "8f", 0.0663, 0.0473, 0.1824], ["H", "8f", 0.0185, 0.2637, 0.9885], ["H", "8f", 0.0531, 0.0397, 0.4211], ["H", "8f", 0.1349, 0.4036, 0.3434], ["H", "8f", 0.1701, 0.2825, 0.444], ["H", "8f", 0.1905, 0.0714, 0.2816], ["H", "8f", 0.2262, 0.2094, 0.8017], ["H", "8f", 0.2377, 0.0865, 0.5978], ["Pt", "4e", 0, 0.8694, 0.25], ["C", "8f", 0.0188, 0.0996, 0.102], ["C", "8f", 0.0589, 0.224, 0.0529], ["C", "8f", 0.1515, 0.2959, 0.0874], ["C", "8f", 0.1556, 0.1171, 0.2164], ["C", "8f", 0.1809, 0.3984, 0.4093], ["C", "8f", 0.2005, 0.2408, 0.1701], ["C", "8f", 0.1994, 0.4304, 0.0384], ["O", "8f", 0.1439, 0.4679, 0.9607], ["O", "8f", 0.2198, -0.0044, 0.4335], ["Cl", "8f", 0.0811, 0.3286, 0.6716]], "relaxed_in": "r²SCAN+rVV10", "starting_structure": "a measured one from the Crystallography Open Database"}, "values": {"mean_charges_e": {"N": -1.25, "H": 0.11, "Pt": 0.72, "C": 0.44, "O": -1.19, "Cl": -0.55}, "charges_of_unlike_sites_e": {"H1": 0.15, "H2": 0.14, "H3": 0.07, "H4": 0.08, "H5": 0.14, "H6": 0.13, "H7": 0.06, "C1": 0.48, "C2": 0.0, "C3": -0.01, "C4": 0.49, "C5": 0.4, "C6": 0.01, "C7": 1.67, "O1": -1.15, "O2": -1.23}, "mean_basin_volumes_Å3": {"N": 11.4, "H": 5.8, "Pt": 22.2, "C": 9.4, "O": 15.7, "Cl": 32.4}}, "ground_state": {"method": "r²SCAN+rVV10", "program": "our DFT code", "energy_above_hull_meV_per_atom": 246, "magnetic_order": "none"}, "notes_on_the_results": {"notes": ["The remaining notes are on the crystal's structure and ground state.", "The ground state's band edges weren't searched for again with spin–orbit coupling, so its gap with that may be too wide."]}, "run_times": {"this_property": ["Our DFT code, r²SCAN+rVV10 single point with Bader charges (74 atoms, 50 k-points): 53 s on 16 vCPUs (Intel Xeon)."]}}